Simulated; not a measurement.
{"formula": "Ag2Mg2F7", "space_group": "Fd-3m", "property": "orbital make-up of the electronic states", "method": {"name": "r²SCAN, with Löwdin's projections of the states", "program": "our DFT code", "known_error": "In our tests on 61 crystals, our DFT code and VASP agreed within 0.05 eV on a centre and 1 point on a share nine times in ten, but another choice of orbitals often changes a share by 10 to 60% of itself, and typically moves a centre by 0.1 eV, or by 0.3 for an early metal's d and 0.7 for a metal's p."}, "notes": ["Our DFT code projects the states on free atoms' orbitals, made orthogonal by Löwdin's method, and our own script averages over energy, so counts and shares are approximate.", "A shell's centre is the mean energy of the middle 80% of its filled states, over all its element's atoms, and its marks are the means around their 10% and 90% points. Its count includes its share of the bonds, so a formally empty shell has one too.", "What a shell has below the lowest energy that is counted, as in the 2s bands of N, O and F, is left out, so its count can be short.", "Energies are from the Fermi level, and states are counted down to −12 eV. A shell may have gaps between its marks, so its centre is a mean and needn't be a level. Weight in a distant band can pull a mark far out, and the centre too.", "Densities of states are of both spins, and are converged to about 5%, except beside narrow peaks and in dips. Those at the Fermi level are averaged over about 0.1 eV, so beside a steep edge they take in its tail.", "The rest of the states lies in shells that aren't named, such as most elements' outer s, or in no orbital, as between the atoms. Most metals' empty p shells aren't projected on, so their neighbours' counts and shares take in part of that weight.", "The remaining notes are on the crystal's structure and ground state.", "Without a U, r²SCAN can turn an insulating oxide or halide with moments into a metal.", "r²SCAN can give a metal moments that are too large, or that the real one lacks, and can choose the wrong order."], "caution": "Some of these results are doubtful; see the notes after them.", "structure": {"origin_choice": 2, "cell": {"a": 10.264}, "sites": [["Ag", "16c", 0, 0, 0], ["Mg", "16d", 0.5, 0.5, 0.5], ["F", "8a", 0.125, 0.125, 0.125], ["F", "48f", 0.4243, 0.125, 0.125]], "relaxed_in": "r²SCAN", "starting_structure": "a calculated one from the Alexandria database"}, "values": {"filled_shells": {"Ag 4d": {"electrons_per_atom": 9.6, "centre_eV": -1.77, "lower_mark_eV": -3.9, "upper_mark_eV": -0.8}, "F 2p": {"electrons_per_atom": 5.8, "centre_eV": -3.31, "lower_mark_eV": -5.2, "upper_mark_eV": -1.6}}, "states_at_the_fermi_level_per_eV_per_atom": 0.22, "mean_states_per_eV_per_atom_in_ranges_from_the_fermi_level": {"−1.5 to 0 eV": 0.65, "−0.3 to 0 eV": 0.13, "0 to 0.3 eV": 0.3, "0 to 1.5 eV": 0.059}, "shares_at_the_fermi_level_percent": {"Ag 4d": 70, "F 2p": 29, "the rest": 1}, "states_at_the_fermi_level_per_eV_per_atom_of_its_element": {"Ag 4d": 0.85, "F 2p": 0.099}}, "ground_state": {"method": "r²SCAN", "program": "our DFT code", "energy_above_hull_meV_per_atom": 15, "magnetic_order": "ferromagnetic"}, "notes_on_the_results": {"notes": ["Averaged over about 0.1 eV, the curve that gives the ranges' means has 0.423 at its own Fermi level, so the figures at the Fermi level depend much on how the states are smeared and sampled.", "Within 1.5 eV of the Fermi level the density of states, per eV and atom and averaged over about 0.1 eV, is highest (1.86) at −0.80 eV. It stays above half of that from −1.13 to −0.68 eV. Within 1.5 eV of the Fermi level it is lowest (0.000) at the upper end of that range.", "The remaining notes are on the crystal's structure and ground state.", "The Ag ions lie on a symmetry axis and, by a rough count from the net moment, may have their d level partly filled, and no run started from a Jahn–Teller distortion that alternates from ion to ion. So r²SCAN could have missed a gap that needs such a distortion, or an order of the orbitals or charges.", "The ground state's Fermi level lies about 0.1 eV below a gap of about 3.1 eV, with 2 holes between them for every 22 atoms."]}, "run_times": {"this_property": ["Our DFT code, r²SCAN single point with density of states (22 atoms, 6×6×6 k-mesh, 11×11×11 k-mesh for the density of states, spin-polarised): 48 s on 16 vCPUs (AMD EPYC)."]}}